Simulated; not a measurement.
{"formula": "LaHSe", "space_group": "P6_3/mmc", "property": "Bader charges", "method": {"name": "r²SCAN, with Bader's analysis of the density", "program": "our DFT code", "known_error": "In our tests on over 100 crystals, our DFT code's and VASP's mean charges of an element differed by 0.01 e in the median, and by about 0.3 e at most, in perchlorates, where our DFT code's match a calculation with all the electrons."}, "notes": ["A Bader charge is not an oxidation state: in a salt it's usually smaller, and in an alloy it also counts how the atoms share the space.", "Our own script averages the atoms' charges, and gives any maximum of the density on a bond between two like atoms of a non-metal or metalloid to those atoms.", "The remaining notes are on the crystal's structure and ground state.", "The gap in r²SCAN is typically 20 to 30% too narrow, by our tests."], "caution": "The crystal's structure or ground state is in some doubt; see the notes after the results.", "structure": {"cell": {"a": 4.124, "c": 8.073}, "sites": [["La", "2c", "1/3", "2/3", 0.25], ["H", "2d", "1/3", "2/3", 0.75], ["Se", "2a", 0, 0, 0]], "relaxed_in": "r²SCAN", "starting_structure": "a calculated one, made by putting other elements into a structure from the Materials Project or the Crystallography Open Database and relaxing it with the learned potential PET-OMat"}, "values": {"mean_charges_e": {"La": 1.84, "H": -0.61, "Se": -1.23}, "mean_basin_volumes_Å3": {"La": 20.5, "H": 8.6, "Se": 30.4}}, "ground_state": {"method": "r²SCAN", "program": "our DFT code", "energy_above_hull_meV_per_atom": 0, "magnetic_order": "none"}, "notes_on_the_results": {"notes": ["The remaining notes are on the crystal's structure and ground state.", "Learned potentials relaxed some other structures of this formula and put them higher, and DFT didn't calculate them, so one may still be lower."]}, "run_times": {"this_property": ["Our DFT code, r²SCAN single point with Bader charges (6 atoms, 405 k-points): 12 s on 4 vCPUs (Intel Xeon)."]}}